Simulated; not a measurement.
{"step": "Al(N(CH3)2)Cl2* → AlCl2* + N(CH3)2*", "face": "RuAl(100)", "about": "Part of a network of reactions for the thermal atomic layer deposition of RuAl on itself. The slab was cut from the crystal at rev-vdW-DF2's lattice (a = 2.993 Å), and is 8.8 Å thick, with its lowest 57% of atoms held and Al outermost. In rev-vdW-DF2 it had the lowest surface energy of 8 endings of 5 low-index faces that aren't polar, each in its smallest cell, at chemical potentials midway between those of the film's equilibria with its two neighbouring solids. In rev-vdW-DF2's tests of this slab with Cl, CO and an adatom, a finer k-mesh than the energies' moved an energy of adsorption by up to 0.02 eV (0.9%), a wider cell (where the site was the same) by 0.02 eV (0.9%), and more held layers by 0.02 eV (1.2%), where the percentages are of those energies' mean size.", "method": "Plane-wave PAW DFT in our DFT code. rev-vdW-DF2 made the structures and vibrations, from starts that learned potentials proposed, and r²SCAN+rVV10, optB88-vdW and RPBE are single points on those structures. optB88-vdW is close kin to rev-vdW-DF2, so their agreement shows little, and RPBE has no dispersion, so it binds large fragments too weakly. A star marks what is adsorbed. Each fragment is alone in its cell on a clean face, where a film that grows is crowded and rough. Energies are electronic, with no zero-point energy unless they say so. The slab is Al48Ru36, with its lowest 48 atoms held, in a cell of 1.07 nm² by 27.5 Å, with a dipole correction. Its k-mesh is 2×2 shifted for structures and 3×3 for energies, which are extrapolated from a Gaussian smearing of 0.2 eV. Each energy had a search for lower electronic states. rev-vdW-DF2's also tested for a magnet, and the other methods have spin only where it found one. Wavenumbers are with the slab held still, so by the reduced mass the stretch of a bond to one of its atoms is too low, by up to about half where that atom is much the lighter. Reactants and products are each at their lowest found, and apart, from runs that aren't among those timed here. Free molecules and solids were relaxed in rev-vdW-DF2 too, in cells and meshes of their own, and each method has one cutoff for them and the slab. Atoms count as bonded within 1.22 times the sum of their covalent radii plus 0.1 Å, and hollows of different stacking aren't told apart.", "search": "The learned potential PET-MAD began 18 scans and 40 guesses with the bonds half made, and refined the lowest, which it also tried at 24 other places. Another learned potential climbed from 32 copies of the lowest tops. DFT tried 4 of the lowest paths, and a lower one may exist. Moves between sites and conformers are taken to be faster than the step. One calculator jumped between all these structures, which is the likely cause of any warning on its trajectory's energy.", "known_errors": ["Against 15 barriers of small molecules on Ru, Rh, Ir and NiAl, derived from measurements (three are those of functionals that match molecular beams, one of them RPBE), the mean absolute error was 0.41 eV (46% of the mean size) in rev-vdW-DF2, 0.50 (55%) in r²SCAN+rVV10, 0.35 (39%) in optB88-vdW and 0.16 (18%) in RPBE. On average rev-vdW-DF2 put the 7 from the gas 0.56 eV (77%) too low, the 5 splittings on the surface 0.29 eV (31%) too low and the 3 recombinations 0.28 eV (22%) too high. In rev-vdW-DF2, 29 differences between them of over 0.2 eV (0.87 on average) were 58% off, and 86% had the right sign. So rev-vdW-DF2 missed our pass mark (0.2 eV and 25%, with differences under 50% off and 85% right in sign). RPBE met it. Trends between faces are barely tested. No measured case had a halogen, a precursor or a large ligand, or was on Mo or a silicide.", "In all 26 whole reactions that were checked against tabulated enthalpies (of metal halides, carbonyls and RuO₄), all four methods put the way from the gaseous precursor to the film too far uphill, by a mean 1.6 to 1.9 eV a molecule (47% to 57% of the mean size). Their spread doesn't show this error, and how it's shared among the steps is unknown.", "A random 162 steps were searched again on PET-MAD alone, about three times as hard and from another seed. In rev-vdW-DF2 its top was over 0.1 eV lower (about 14% of a typical barrier) in 24, and that much higher in 11. Only 10 of the lower ones were converged saddles that lead to the products, and those were at most 0.5 eV lower.", "As a test of the program alone, VASP made r²SCAN+rVV10 single points on the same structures for 1099 steps of smaller fragments without spin. Its barriers differed from our DFT code's by a mean 0.004 eV (0.6% of their mean size), and by at most 0.03."], "outcome": "The top is a saddle that was converged on DFT's forces, with a negative curvature along its mode. DFT relaxations from its two sides gave the structures before and after it. Those could stop at 0.05 eV/Å, so either may be a shelf and no true minimum.", "top_above_the_reactants_eV": {"rev-vdW-DF2": 1.3, "r²SCAN+rVV10": 1.47, "optB88-vdW": 1.28, "RPBE": 1.15, "range": "0.32 eV, 25% of their mean size (0.19 eV without RPBE)"}, "top_above_the_free_molecule_eV": {"rev-vdW-DF2": -1.6, "r²SCAN+rVV10": -1.59, "optB88-vdW": -1.68, "RPBE": -0.52, "range": "1.16 eV, 86% of their mean size (0.09 eV without RPBE)", "signs": "agree"}, "reaction_energy_eV": {"rev-vdW-DF2": 1.17, "r²SCAN+rVV10": 1.39, "optB88-vdW": 1.18, "RPBE": 0.94, "range": "0.45 eV, 38% of their mean size (0.22 eV without RPBE)", "signs": "agree"}, "rates": {"about": "By transition-state theory, at kT/h over the highest in free energy of the top and the two sides, with no tunnelling, diffusion or count of equivalent paths. Where two fragments meet, a constant is per site, and is to be multiplied by both coverages. The adsorbate's atoms vibrate harmonically on a rigid slab, with imaginary modes and those under 50 cm⁻¹ raised to that, which understates the entropy of what is loosely bound.", "°C": [200, 300, 400], "forward": {"rev-vdW-DF2_zero_point_change_to_the_top_eV": -0.06, "rev-vdW-DF2_prefactor_over_the_top_at_300_°C_per_s": "2.5e+13", "log10_rate_constant_per_s": {"rev-vdW-DF2": [0.1, 2.5, 4.2], "r²SCAN+rVV10": [-1.7, 1.0, 2.9], "optB88-vdW": [0.3, 2.7, 4.3], "RPBE": [1.7, 3.8, 5.3], "range": [3.4, 2.8, 2.4], "range_without_RPBE": [2.0, 1.7, 1.4]}}, "backward": {"rev-vdW-DF2_zero_point_change_to_the_top_eV": -0.01, "rev-vdW-DF2_prefactor_over_the_top_at_300_°C_per_s": "3.3e+12", "log10_rate_constant_per_s": {"rev-vdW-DF2": [11.3, 11.5, 11.7], "r²SCAN+rVV10": [11.7, 11.9, 12.0], "optB88-vdW": [11.5, 11.7, 11.8], "RPBE": [10.4, 10.8, 11.1], "range": [1.3, 1.1, 0.9], "range_without_RPBE": [0.4, 0.4, 0.3]}}, "from_the_gas": {"about": "Of an ideal gas that is trapped at every collision, and then either leaves or takes this step, on 15 sites a nm².", "collisions_per_site_and_s_at_10_Pa": [6800.0, 6200.0, 5700.0], "log10_chance_per_collision": {"rev-vdW-DF2": [0.0, 0.0, 0.0], "r²SCAN+rVV10": [0.0, 0.0, 0.0], "optB88-vdW": [0.0, 0.0, 0.0], "RPBE": [-0.3, -0.9, -1.4], "range": [0.3, 0.9, 1.4], "range_without_RPBE": [0.0, 0.0, 0.0]}}}, "in_rev-vdW-DF2": {"apart": {"Al(N(CH3)2)Cl2*": "Al to 4 Al and 1 Ru; N to 1 Al; Cl to 1 Al", "AlCl2*": "Al to 4 Al and 1 Ru; Cl to 1 Al", "N(CH3)2*": "N to 2 Al"}, "along_the_path": {"before": {"eV_against_the_top_on_the_structures_mesh": -1.31, "parting_Al1–N6_Å": 1.97, "bonded": "Al to 4 Al and 1 Ru; N to 1 Al; Cl to 1 Al"}, "top": {"eV_against_the_top_on_the_structures_mesh": 0.0, "parting_Al1–N6_Å": 3.12, "bonded": "Al to 4 Al and 1 Ru; N to 1 Al; Cl to 1 Al"}, "after": {"eV_against_the_top_on_the_structures_mesh": -0.27, "parting_Al1–N6_Å": 3.76, "bonded": "Al to 4 Al and 1 Ru; N to 2 Al; Cl to 1 Al"}}, "at_the_top": {"bonds_to_the_slab_Å": {"Al1–Ru(s)": [2.39], "Al1–Al(s)": [2.76, 2.8, 2.83, 2.9], "N6–Al(s)": [1.95], "Cl11–Al(s)": [2.54]}, "own_bonds_Å": {"C2–N6": 1.47, "N6–C7": 1.46, "Al1–Cl11": 2.25, "Al1–Cl12": 2.15}, "bader_charge_e": -0.56, "bader_charges_e": {"Al1": 1.94, "C2": 0.32, "N6": -1.37, "C7": 0.32, "Cl11": -0.87, "Cl12": -0.81}, "work_function_eV": {"clean": 3.36, "with_it": 3.84}, "d_band_centre_of_the_bonded_atoms_when_clean_eV": -1.24, "largest_move_of_a_slab_atom_Å": 0.6, "wavenumbers_cm-1": "147i 45 57 71 93 128 149 156 156 184 217 231 260 264 305 393 482 496 910 1021 1068 1107 1119 1197 1377 1398 1402 1420 1434 1458 2858 2862 2906 2912 2917 2959", "structure_Å": "Al1 0.00 0.00 1.73; C2 2.35 -2.16 2.87; H3 3.09 -2.90 3.22; H4 2.90 -1.39 2.30; H5 1.92 -1.67 3.76; N6 1.34 -2.80 2.03; C7 0.63 -3.78 2.85; H8 0.00 -3.29 3.62; H9 1.33 -4.46 3.36; H10 -0.04 -4.40 2.23; Cl11 -1.95 -0.59 2.70; Cl12 1.11 1.00 3.27; Ru(s) 0.05 -0.05 -0.66; Al(s) -0.39 2.24 0.03; Al(s) -2.23 -0.49 0.17; Al(s) 0.62 -2.31 0.28; Al(s) 2.31 0.43 0.03"}}, "notes": ["No barrier was sought between the gas and its adsorbed state."], "run_times": ["a search for a fragment's poses with the learned potential PET-MAD (96 atoms): 418 s on 16 vCPUs (AMD EPYC).", "a search for a step's saddles with the learned potential PET-MAD (96 atoms): 2,385 s on 16 vCPUs (Intel Xeon).", "rev-vdW-DF2 search for a saddle and its ends in our DFT code, with the learned potential PET-MAD choosing the steps, 2 runs (96 atoms): 1,489 to 2,243 s each on 16 vCPUs (Intel Xeon).", "rev-vdW-DF2 relaxation of a slab in our DFT code (84 atoms): 28 s on 16 vCPUs (AMD EPYC).", "rev-vdW-DF2 single point on a slab in our DFT code, with a search for lower electronic states, 3 runs (84 to 96 atoms): 16 to 222 s each on 16 vCPUs (AMD EPYC).", "r²SCAN+rVV10 single point on a slab in our DFT code, with a search for lower electronic states, 2 runs (84 to 96 atoms): 105 to 286 s each on 16 vCPUs (AMD EPYC).", "optB88-vdW single point on a slab in our DFT code, with a search for lower electronic states, 2 runs (84 to 96 atoms): 30 to 44 s each on 16 vCPUs (AMD EPYC).", "RPBE single point on a slab in our DFT code, with a search for lower electronic states, 2 runs (84 to 96 atoms): 25 to 126 s each on 16 vCPUs (AMD EPYC, Intel Xeon).", "searches for saddles and their ends with a learned potential, and not DFT (96 atoms): 35 s on one shared H100.", "rev-vdW-DF2 force constants of an adsorbate by finite differences in our DFT code, 2 runs (96 atoms): 403 to 763 s each on 16 vCPUs (AMD EPYC)."]}